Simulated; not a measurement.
{"formula": "LaNbSi3", "space_group": "P6_3/mmc", "property": "orbital make-up of the electronic states", "method": {"name": "r²SCAN, with Löwdin's projections of the states", "program": "our DFT code", "known_error": "In our tests on 61 crystals, our DFT code and VASP agreed within 0.05 eV on a centre and 1 point on a share nine times in ten, but another choice of orbitals often changes a share by 10 to 60% of itself, and typically moves a centre by 0.1 eV, or by 0.3 for an early metal's d and 0.7 for a metal's p."}, "notes": ["Our DFT code projects the states on free atoms' orbitals, made orthogonal by Löwdin's method, and our own script averages over energy, so counts and shares are approximate.", "A shell's centre is the mean energy of the middle 80% of its filled states, over all its element's atoms, and its marks are the means around their 10% and 90% points. Its count includes its share of the bonds, so a formally empty shell has one too.", "Energies are from the Fermi level, and states are counted down to −12 eV, or −17 for La 5d, Nb 4d and Si 3p. A shell may have gaps between its marks, so its centre is a mean and needn't be a level. Weight in a distant band can pull a mark far out, and the centre too.", "Densities of states are of both spins, and are converged to about 5%, except beside narrow peaks and in dips. Those at the Fermi level are averaged over about 0.1 eV, so beside a steep edge they take in its tail.", "The rest of the states lies in shells that aren't named, such as most elements' outer s, or in no orbital, as between the atoms. Most metals' empty p shells aren't projected on, so their neighbours' counts and shares take in part of that weight.", "The d shell of La is wide enough to take in part of the neighbours' states, so its weight in the filled states and at the Fermi level can be too high.", "The f shell of La is empty in the free atom, so its count is mixed in from other states, and its weight in the filled states and at the Fermi level depends much on the projection."], "values": {"filled_shells": {"La 5d": {"electrons_per_atom": 2.2, "centre_eV": -3.32, "lower_mark_eV": -8.0, "upper_mark_eV": -1.0}, "La 4f": {"electrons_per_atom": 0.2, "centre_eV": -1.58, "lower_mark_eV": -5.1, "upper_mark_eV": -0.2}, "Nb 4d": {"electrons_per_atom": 4.4, "centre_eV": -2.38, "lower_mark_eV": -5.7, "upper_mark_eV": -0.5}, "Si 3p": {"electrons_per_atom": 2.7, "centre_eV": -3.21, "lower_mark_eV": -7.6, "upper_mark_eV": -1.2}}, "states_at_the_fermi_level_per_eV_per_atom": 0.51, "mean_states_per_eV_per_atom_in_ranges_from_the_fermi_level": {"−1.5 to 0 eV": 0.45, "−0.3 to 0 eV": 0.47, "0 to 0.3 eV": 0.4, "0 to 1.5 eV": 0.39}, "shares_at_the_fermi_level_percent": {"Nb 4d": 47, "Si 3p": 28, "La 5d": 11, "La 4f": 6, "the rest": 8}, "states_at_the_fermi_level_per_eV_per_atom_of_its_element": {"La 5d": 0.29, "La 4f": 0.15, "Nb 4d": 1.2, "Si 3p": 0.24}}, "structure": {"cell": {"a": 6.22, "c": 5.836}, "sites": [["La", "2c", "1/3", "2/3", 0.25], ["Nb", "2a", 0, 0, 0], ["Si", "6h", 0.7958, 0.5916, 0.25]], "relaxed_in": "r²SCAN", "starting_structure": "a calculated one from the Alexandria database"}, "ground_state": {"method": "r²SCAN", "program": "our DFT code", "energy_above_hull_meV_per_atom": 7, "magnetic_order": "none"}, "notes_on_the_results": {"notes": ["Within 1.5 eV of the Fermi level the density of states, per eV and atom and averaged over about 0.1 eV, is highest (1.25) at −1.45 eV. It stays above half of that from −1.83 to −1.23 eV, which reaches beyond those 1.5 eV. Within 1.5 eV of the Fermi level it is lowest (0.17) at −0.85 eV."]}, "run_times": {"this_property": ["Our DFT code, r²SCAN single point with density of states (10 atoms, 294 k-points, 1,584-point k-mesh for the density of states): 11 s on 16 vCPUs (AMD EPYC)."]}}